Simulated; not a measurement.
{"formula": "Cu2CdGeSe4", "space_group": "I-42m", "property": "Seebeck coefficient against doping and temperature", "of": {"carriers": "electrons"}, "method": {"name": "Boltzmann equation at a constant relaxation time, on HSE06's bands with spin–orbit coupling, as our own script fitted them to its levels and r²SCAN's", "program": "The DFT code and BoltzTraP2 26.3.1", "known_error": "In our tests on five undoped semimetals at 300 K, it had the wrong sign in two, and missed the measured coefficients by 8 to 79 μV/K, while it gave another, Fe₂VAl, a false gap of about 1 eV. In our tests on 16 doped crystals with gaps under 1 eV in r²SCAN, it missed 66 measured coefficients by 20 μV/K in the median, and nine in ten by under 70."}, "notes": ["BoltzTraP2 interpolated the bands from 145 k-points that symmetry leaves distinct, and misses further points near the edges by about 2 meV.", "Each mass is that of one parabolic band with as many electrons and the same conductivity or Seebeck coefficient. Those are of the electrons alone, and count the undoped crystal's own among them.", "The values without an axis are for grains of all orientations side by side.", "While one sign of carrier conducts, the coefficient depends on how the relaxation time changes with energy, and not on its length. The second set of values has scattering in proportion to the density of states, which in doped crystals missed measurements by more, nearly always falling short, and sometimes had the wrong sign.", "Doping only moves the Fermi level in the static crystal's bands, which is crude at 10²¹ per cm³. Phonon drag and polarons are left out, and whether the crystal can be so doped or so heated isn't calculated.", "The remaining notes are on the crystal's structure and ground state.", "r²SCAN puts Cu's and Ag's filled d levels too high, so such a compound's gap is typically 0.6 to 1.1 eV too narrow, and can close."], "caution": "Some of these results are doubtful; see the notes after them.", "values": {"net_doping_per_cm3": [1e+18, 1e+19, 1e+20, 1e+21], "seebeck_coefficient_microvolt_per_K": {"300 K": [-205, -68, -33, null], "600 K": [-296, -129, -67, null], "900 K": [-356, -186, -102, null]}, "seebeck_coefficient_with_scattering_by_density_of_states_microvolt_per_K": {"300 K": [-153, -30, 35, null], "600 K": [-233, -69, 29, null], "900 K": [-284, -107, 16, null]}, "seebeck_coefficient_by_axis_microvolt_per_K": {"a": {"300 K": [-205, -69, -34, null], "600 K": [-297, -130, -70, null], "900 K": [-357, -188, -107, null]}, "c": {"300 K": [-203, -67, -31, null], "600 K": [-294, -127, -61, null], "900 K": [-352, -182, -91, null]}}, "conductivity_over_relaxation_time_1e18_per_ohm_m_s": {"300 K": [0.26, 2.1, 12, null], "600 K": [0.22, 2.0, 12, null], "900 K": [0.2, 1.8, 11, null]}, "conductivity_over_relaxation_time_by_axis_1e18_per_ohm_m_s": {"a": {"300 K": [0.24, 2.0, 12, null], "600 K": [0.21, 1.9, 11, null], "900 K": [0.19, 1.7, 11, null]}, "c": {"300 K": [0.28, 2.3, 13, null], "600 K": [0.24, 2.1, 12, null], "900 K": [0.21, 1.9, 11, null]}}, "undoped_seebeck_coefficient_microvolt_per_K": {"600 K": -475, "900 K": -302}, "undoped_seebeck_coefficient_with_scattering_by_density_of_states_microvolt_per_K": {"600 K": -676, "900 K": -442}, "undoped_seebeck_coefficient_by_axis_microvolt_per_K": {"a": {"600 K": -469, "900 K": -297}, "c": {"600 K": -485, "900 K": -313}}, "undoped_conductivity_over_relaxation_time_1e18_per_ohm_m_s": {"600 K": 0.0013, "900 K": 0.035}, "undoped_conductivity_over_relaxation_time_by_axis_1e18_per_ohm_m_s": {"a": {"600 K": 0.0013, "900 K": 0.034}, "c": {"600 K": 0.0014, "900 K": 0.037}}, "undoped_carriers_of_each_sign_per_cm3": {"600 K": 4900000000000000.0, "900 K": 1.5e+17}, "fermi_level_above_the_conduction_band_bottom_eV": {"300 K": [0.02, 0.15, 0.48, null], "600 K": [-0.04, 0.13, 0.45, null], "900 K": [-0.12, 0.09, 0.41, null]}, "conductivity_mass_in_electron_masses": {"300 K": [0.11, 0.13, 0.23, null], "600 K": [0.13, 0.14, 0.24, null], "900 K": [0.15, 0.16, 0.26, null]}, "seebeck_mass_in_electron_masses": {"300 K": [0.1, 0.11, 0.24, null], "600 K": [0.11, 0.12, 0.25, null], "900 K": [0.12, 0.13, 0.26, null]}, "highest_power_factor_over_relaxation_time_1e10_W_per_m_K2_s": {"300 K": 1.7, "600 K": 6.9, "900 K": 15}, "doping_at_that_power_factor_per_cm3": {"300 K": 1e+20, "600 K": 1e+20, "900 K": 2e+20}, "seebeck_coefficient_at_that_power_factor_microvolt_per_K": {"300 K": -36, "600 K": -68, "900 K": -95}, "with_a_coefficient_of_at_least_100_microvolt_per_K": {"highest_power_factor_over_relaxation_time_1e10_W_per_m_K2_s": {"300 K": 1.2, "600 K": 3.3, "900 K": 12}, "doping_at_that_power_factor_per_cm3": {"300 K": 3e+18, "600 K": 1e+19, "900 K": 1e+20}, "seebeck_coefficient_at_that_power_factor_microvolt_per_K": {"300 K": -137, "600 K": -131, "900 K": -100}}, "gap_of_these_bands_eV": 0.82}, "structure": {"cell": {"a": 5.774, "c": 11.083}, "sites": [["Cu", "4d", 0, 0.5, 0.25], ["Cd", "2a", 0, 0, 0], ["Ge", "2b", 0, 0, 0.5], ["Se", "8i", 0.2306, 0.2306, 0.3647]], "relaxed_in": "r²SCAN", "starting_structure": "a calculated one from the Materials Project"}, "ground_state": {"method": "r²SCAN", "program": "dft", "energy_above_hull_meV_per_atom": 3, "magnetic_order": "none"}, "notes_on_the_results": {"notes": ["The bands are r²SCAN's, corrected by a fit to HSE06's own levels at 49 k-points. Near the edges the fit misses a point that is left out of it by about 11 meV, on average.", "The bands have a gap of 0.82 eV, against a gap of 0.11 eV in r²SCAN with spin–orbit coupling. HSE06 was made self-consistent on a thin k-mesh, which can widen a narrow gap by about 0.05 eV.", "Within 0.3 eV of their bottom, the conduction bands have minima at Γ (one valley). Near the valence band's top the fit misses one of HSE06's own levels by 32 meV.", "The undoped values hang on the gap, and the coefficient above all on the assumption that electrons and holes have the same relaxation time. At 600 K they hold only for a perfect crystal, since a real one's defects can outnumber so few carriers. At 300 K the gap is too wide for the sums to give them.", "A null Seebeck coefficient at one doping is where the Fermi level would lie over 0.5 eV beyond the gap, which wasn't calculated.", "The highest power factor is sought among the dopings of 10¹⁷ to 10²¹ per cm³ that give the coefficient the carriers' own sign, and leave the Fermi level within 0.5 eV of the gap. At 300, 600 and 900 K it is still rising at one of those limits. At 300, 600 and 900 K its coefficient is under 100 μV/K in size, so the carriers' own conduction of heat would leave a poor thermoelectric.", "The remaining notes are on the crystal's structure and ground state.", "Learned potentials relaxed some other structures of this formula and put them higher, and DFT didn't calculate them, so one may still be lower."]}, "run_times": {"this_property": ["r²SCAN+SOC single point with band energies, 5 runs (8 atoms, 5×5×5 k-mesh): from 20 s (bands at 9 k-points) to 1.9 min (bands at 74 k-points) on 16 vCPUs (AMD EPYC), summing to 5.3 min.", "r²SCAN+SOC single point with band energies, 2 runs (8 atoms, 5×5×5 k-mesh): 71 s (bands at 4 k-points) and 81 s (bands at 5 k-points) on 4 vCPUs (AMD EPYC).", "Gaussian-process model of a hybrid's correction to the bands, 4 runs: 1 to 2 s each on 4 vCPUs (AMD EPYC), summing to 6 s.", "HSE06+SOC single point with band energies, 3 runs (8 atoms, 16 k-points, light settings): from 5.2 min (bands at 13 k-points) to 11 min (bands at 18 k-points) on 16 vCPUs (AMD EPYC), summing to 22 min.", "BoltzTraP2, band interpolation and Boltzmann transport (8 atoms, 10 bands, 145 irreducible k-points): 8 s on 4 vCPUs (AMD EPYC).", "BoltzTraP2, band interpolation and search for valleys (8 atoms, 10 bands, 145 irreducible k-points): 13 s on 4 vCPUs (AMD EPYC).", "Together these used 7.5 vCPU-hours."]}}